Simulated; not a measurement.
{"formula": "Li3Tc2O6", "space_group": "C2/m", "property": "band gap", "method": {"name": "HSE06, without phonons or spin–orbit coupling", "program": "dft", "known_error": "In our one test on a magnet of a 4d or 5d metal HSE06's gap was about 2 eV wider than the measured one, and in 44 magnetic insulators of 3d metals it missed by 0.7 eV on average."}, "notes": ["Whether the gap is direct is judged in the zone of the magnetic cell, which is twice as large as the crystal's primitive cell and folds its bands.", "An atomic sphere holds only a third to three quarters of a 4d or 5d ion's spin.", "The remaining notes are on the crystal's structure and ground state.", "r²SCAN can choose the wrong magnetic order, or give one to a crystal that really has none."], "caution": "Some of these results are doubtful; see the notes after them.", "values": {"band_gap_eV": 0.56, "gap_type": "indirect", "least_direct_gap_eV": 0.65, "sizes_of_the_largest_moments_within_atomic_spheres_μB": {"Tc": 1.0}}, "structure": {"cell": {"a": 5.07, "b": 8.565, "c": 5.069, "beta": 105.68}, "sites": [["Li", "2a", 0, 0, 0], ["Li", "4h", 0, 0.1637, 0.5], ["Tc", "4g", 0, 0.356, 0], ["O", "4i", 0.2533, 0, 0.7457], ["O", "8j", 0.2379, 0.1815, 0.2138]], "relaxed_in": "r²SCAN", "starting_structure": "a calculated one from the Open Quantum Materials Database"}, "ground_state": {"method": "r²SCAN", "program": "dft", "energy_above_hull_meV_per_atom": 55, "band_gap_eV": 0.19, "magnetic_order": "antiferromagnetic"}, "notes_on_the_results": {"notes": ["HSE06 can hold up moments and open a false gap in a compound of a 4d or 5d metal that is really a metal, as many ruthenates and molybdates are.", "The remaining notes are on the crystal's structure and ground state.", "In its magnetic order, a distortion strains the crystal by up to 0.3% and shifts atoms by up to 0.04 Å, which is averaged out in the structure that is given."]}, "run_times": {"this_property": ["HSE06 single point with band energies, 5 runs (22 atoms, 32 k-points, spin-polarised): from 48 s (bands at 8 k-points) to 66 s (bands at 15 k-points) on 16 vCPUs (Intel Xeon), summing to 5.0 min.", "PBEsol+U single point, 6 runs (22 atoms, 12 k-points, spin-polarised): 10 to 17 s each on 4 vCPUs (Intel Xeon), summing to 73 s.", "PBEsol+U search for the lowest filling of the orbitals (22 atoms, 12 k-points, spin-polarised, light settings): 82 s on 4 vCPUs (Intel Xeon).", "Together these used 90 vCPU-minutes."]}}